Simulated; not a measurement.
{"formula": "Ra2ScUO6", "space_group": "Fm-3m", "property": "Bader charges", "method": {"name": "r²SCAN+U (U = 1 eV on uranium), with Bader's analysis of the density", "program": "our DFT code", "known_error": "In our tests on over 100 crystals, our DFT code's and VASP's mean charges of an element differed by 0.01 e in the median, and by about 0.3 e at most, in perchlorates, where our DFT code's match a calculation with all the electrons."}, "notes": ["A Bader charge is not an oxidation state: in a salt it's usually smaller, and in an alloy it also counts how the atoms share the space.", "Our own script averages the atoms' charges, and gives any maximum of the density on a bond between two like atoms of a non-metal or metalloid to those atoms.", "The values leave out spin–orbit coupling.", "The remaining notes are on the crystal's structure and ground state.", "Nearly all the compounds of Ra from which the hull is built are copies of like elements' compounds, so a missing competing phase is likelier than usual.", "The ground state's moments on uranium are the spins alone, without the orbital moments that spin–orbit coupling brings. The real moments on uranium, and their order, may be quite different, or they may vanish.", "In our tests on UO₂, CeO₂ and CeF₃, the gap in r²SCAN+U was about 1 to 3 eV too narrow (against the measured gaps in Chen and Kaltsoyannis, J. Phys. Chem. C 126, 11426, 2022; Lukens et al., Chemical Science, 2023; and Itoh et al., Journal of Luminescence, 2009).", "With spin–orbit coupling a gap in r²SCAN+U is usually too narrow, so it needn't be nearer the real one than the gap without.", "r²SCAN+U can choose the wrong magnetic order, or give one to a crystal that really has none."], "caution": "The crystal's structure or ground state is in some doubt; see the notes after the results.", "structure": {"cell": {"a": 8.596}, "sites": [["Ra", "8c", 0.25, 0.25, 0.25], ["Sc", "4a", 0, 0, 0], ["U", "4b", 0.5, 0.5, 0.5], ["O", "24e", 0.2485, 0, 0]], "relaxed_in": "r²SCAN+U (U = 1 eV on uranium)", "starting_structure": "a guess, made by putting other elements into another crystal's structure, with its cell estimated from like compounds, by learned potentials and a fit to DFT's volumes"}, "values": {"mean_charges_e": {"Ra": 1.61, "Sc": 2.11, "U": 2.74, "O": -1.34}, "mean_basin_volumes_Å3": {"Ra": 25.6, "Sc": 8.5, "U": 14.7, "O": 14.1}}, "ground_state": {"method": "r²SCAN+U", "program": "our DFT code", "energy_above_hull_meV_per_atom": 0, "magnetic_order": "antiferromagnetic", "kind_of_order_is_decided_in_this_method": false}, "notes_on_the_results": {"notes": ["The remaining notes are on the crystal's structure and ground state.", "The magnetic order is undecided, since the lowest states are too close to rank with confidence.", "The gap depends on the order: in r²SCAN+U and on the same k-points, another state, with a net moment of 1.0 μB per formula unit, has a gap that is 0.06 eV narrower."]}, "run_times": {"this_property": ["Our DFT code, r²SCAN+U single point with Bader charges (20 atoms, 108 k-points, spin-polarised): 20 s on 16 vCPUs (Intel Xeon)."]}}